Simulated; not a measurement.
{"formula": "VRuAs", "space_group": "Pnma", "property": "plasma frequency and Fermi velocity", "method": {"name": "r²SCAN", "program": "The DFT code and BoltzTraP2 26.3.1", "known_error": "In our tests on 28 metals, its plasma frequencies missed the measured ones by 13% in the median and were mostly too high, most of all in the magnets Fe and FeSn, at 1.7 and 2.6 times the measured."}, "notes": ["BoltzTraP2 interpolated the bands from 850 irreducible k-points. The sums over the Fermi surface are at 300 K, without spin–orbit coupling. The plasma frequency is Drude's, unscreened. All electrons are taken to have one mean free path λ, which isn't calculated. Correlations that make electrons heavier are left out.", "These are the figures of the magnetic order that is given, and can change much with that order.", "The remaining notes are on the crystal's structure and ground state.", "r²SCAN can give a metal moments that are too large, or that the real one lacks, and can choose the wrong order.", "r²SCAN's large moments on V made several metals' volumes over 5% too large in our tests."], "caution": "Some of these results are doubtful; see the notes after them.", "structure": {"cell": {"a": 6.185, "b": 3.963, "c": 7.15}, "sites": [["V", "4c", 0.0243, 0.25, 0.1773], ["Ru", "4c", 0.1557, 0.25, 0.5543], ["As", "4c", 0.2665, 0.25, 0.8743]], "relaxed_in": "r²SCAN", "starting_structure": "a calculated one from the Open Quantum Materials Database"}, "values": {"plasma_frequency_eV": 0.79, "rms_fermi_velocity_1e5_m_per_s": 1.64, "resistivity_times_mean_free_path_1e-16_ohm_m2": 137, "lowest_plasma_frequency_eV": 0.74, "highest_plasma_frequency_eV": 0.85, "resistivity_times_mean_free_path_along_best_axis_1e-16_ohm_m2": 120, "resistivity_times_mean_free_path_along_worst_axis_1e-16_ohm_m2": 154}, "ground_state": {"method": "r²SCAN", "program": "dft", "energy_above_hull_meV_per_atom": 18, "magnetic_order": "antiferromagnetic"}, "notes_on_the_results": {"notes": ["The plasma frequency is 0.85 eV along c, 0.78 along a and 0.74 along b, with a root mean square of 0.79. On their own k-mesh, these sums have 0.13 states per eV and atom at the Fermi level.", "The resistivity times λ is 120 × 10⁻¹⁶ Ω m² along c, 141 along a and 154 along b, with a harmonic mean of 137.", "In this method it has few carriers, whose number rests on a slight overlap of the bands, so these figures are only rough.", "The remaining notes are on the crystal's structure and ground state.", "The crystal lies 18 meV per atom above another structure of this formula, one from OQMD in space group F-43m."]}, "run_times": {"this_property": ["r²SCAN single point with band energies, 6 runs (12 atoms, 540 k-points, spin-polarised): from 26 s (bands at 325 k-points) to 1.9 min (bands at 425 k-points) on 16 vCPUs, summing to 4.9 min.", "BoltzTraP2, band interpolation and Boltzmann transport, 3 runs (12 atoms, 12 bands): from 4 s (124 irreducible k-points) to 6 s (850 irreducible k-points) on 4 vCPUs, summing to 14 s.", "Together these used 79 vCPU-minutes."]}}